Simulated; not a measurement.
{"formula": "La6IrSe3S2", "space_group": "C2/m", "property": "optical response and colour of a metal", "method": {"name": "r²SCAN+rVV10", "program": "dft", "known_error": "In our tests on 21 metals, its reflectance near 633 nm missed the measured one by 4 percentage points in the median, but by 19 to 28 in copper, TiN and AuAl₂, and in an earlier test by 38 in VN."}, "notes": ["The spectrum is that of independent particles, without local fields or spin–orbit coupling. The free electrons' damping isn't calculated, but taken as 0.1 eV. The transitions between bands are smeared by 0.1 eV, and their lifetimes, which would smooth peaks and dips, are left out.", "A reflectance is a flat surface's at normal incidence, and the colour is that of its mirror reflection in daylight. They and ε are means over polarisations. The film is free-standing and has that mean ε, and the sunlight is AM1.5G. The sphere is far smaller than the wavelength, and a value for a range is a mean over photon energy. The dip is the lowest clear local minimum from 390 to 750 nm, and its place is only rough.", "r²SCAN+rVV10 misplaces the f levels of La, so the transitions from or to them are unreliable.", "The lowest plasmon is taken as the first energy at which ε₁ rises through zero with an ε₂ under 2, or under 5 if that zero is sharp. The strongest peak of energy loss can lie far higher. Over 8 eV ε₁ often grazes zero, so the plasmon can be many eV wide, and another zero could have counted. Its energy hasn't been tested against measurement."], "structure": {"cell": {"a": 18.658, "b": 4.194, "c": 8.556, "beta": 103.75}, "sites": [["La", "4i", 0.1634, 0, 0.0895], ["La", "4i", 0.1694, 0, 0.5746], ["La", "4i", 0.498, 0, 0.7692], ["Ir", "2a", 0, 0, 0], ["Se", "2c", 0, 0, 0.5], ["Se", "4i", 0.3315, 0, 0.1689], ["S", "4i", 0.3323, 0, 0.6655]], "relaxed_in": "r²SCAN+rVV10", "starting_structure": "a calculated one from the Alexandria database"}, "values": {"unscreened_plasma_energy_of_free_electrons_eV": 2.36, "least_unscreened_plasma_energy_over_polarisations_eV": 1.98, "polarisation_of_plasmon_and_onset": "in the direction in which the crystal conducts best", "lowest_plasmon_eV": 11.73, "interband_onset_eV": null, "reflectance_percent": {"450 nm": 28, "550 nm": 16, "633 nm": 20, "650 nm": 23}, "permittivity_at_633_nm": {"ε1": 0.8, "ε2": 3.0}, "dip_in_reflectance": {"wavelength_nm": 580, "reflectance_percent": 13}, "interband_ε2": {"0.5 eV": 55, "0.75 eV": 30, "1 eV": 20, "1.25 eV": 7.9, "1.5 eV": 6.9, "2 eV": 2.7, "3 eV": 6.9, "5 eV": 7.0}, "colour_CIELAB": {"L*": 49, "a*": 5, "b*": -18, "C*": 18}, "sunlight_absorbed_by_an_opaque_piece_percent": 56, "daylight_through_a_10_nm_film_percent": 72, "width_of_hyperbolic_range_eV": 0.0, "absorption_of_a_small_sphere_in_water_um2_per_um3": {"400 to 700 nm": 16, "700 to 1350 nm": 18}, "mean_interband_ε2_from_800_to_2500_nm": 21}, "ground_state": {"method": "r²SCAN+rVV10", "program": "dft", "energy_above_hull_meV_per_atom": 7, "magnetic_order": "none"}, "notes_on_the_results": {"notes": ["The free electrons' plasma energy is 2.36 eV (2.9 along b, 2.1 at 27° from c and 2.0 at 41° from a). The plasmon is given for light polarised in the direction in which the crystal conducts best. That polarisation's ε₁ first rises through zero at 1.77 eV, but with an ε₂ of 3.8 that is too damped to count as a plasmon. With such a loss a zero counts only if its width is under a fifth of its energy, and this one's width is 0.83 eV. The lowest zero that is sharp, or has little loss, is the plasmon at 11.73 eV.", "Up to 8 eV, the mean ε₂ of the transitions between bands has local peaks of 7.0 at 3.0 eV and 9.4 at 5.8 eV. For light polarised in the direction in which the crystal conducts best, the ε₂ of the transitions between bands is already over 1 at 0.3 eV, the lowest energy that is looked at, so no onset is given. A clear window, in which it stays under 1 just above the plasmon, is looked for only where the plasmon lies under 5 eV.", "At 633 nm, by axis, ε is −0.12 + 3.4i at 36° from a, 0.71 + 2.6i at 22° from c and 1.8 + 2.9i along b. Depending on the polarisation, the reflectance runs from 16 to 26%, a contrast of 10 points.", "Between 0.5 and 5 eV, a small sphere of it in water absorbs with its most prominent peak at 1.72 eV, where its cross-section for each volume is 39 μm² per μm³ and ε is −2.4 + 3.7i for the polarisation that absorbs most. The sphere's plasmon needs ε₁ near −3.5 and a small ε₂.", "From 0.3 eV, the lowest energy that is looked at, to 0.88 eV, ε₁ is negative for one polarisation and positive for another, and that is the widest of several such stretches. But to count as hyperbolic it has to be larger in size than ε₂ in both, and no such range is 0.05 eV wide. Within that stretch it comes nearest at 0.56 eV, where ε is −40 + 47i along b and 3.6 + 42i nearly perpendicular to the bc plane."]}, "run_times": {"this_property": ["r²SCAN+rVV10 single point with independent-particle optics (12 atoms, 192 k-points, 96-point k-mesh for the optics, 239 bands, k·p interpolation between the k-points): 96 s on 16 vCPUs (AMD EPYC)."]}}